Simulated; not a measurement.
{"kind": "a ferroelectric domain wall in a random alloy", "material": "Al₀.₉₁₇Sc₀.₀₈₃N", "phase": "wurtzite (P6₃mc), whose non-polar parent has flat hexagonal layers. That phase is assumed, and needn't be the stable one, nor switch in practice", "condition": "on its own relaxed lattice", "wall": "180° wall on (10-10), the zigzag inversion boundary IDB*", "method": "Plane-wave PAW DFT at 0 K, with no applied field and no zero-point energy, in the DFT code, whose builds are named with the runs below. The main method is r²SCAN+rVV10, on whose forces the structures were relaxed. The periodic cell has 216 sites and two walls, and is 24 Å long. It holds one random arrangement (number 3), with the guests spread evenly over the planes, and its lattice is the single domain's, relaxed in the host's shape. The wall's energy is the mean of four walls, from two cells in which the domains have changed places, so that the alloy's local preference for either domain cancels. One wall was then put at four places, 2.7 Å apart, which climbing elastic bands join, with the wall held flat, so that all the rows of atoms in one plane reverse together. A wall that moves row by row meets lower barriers. The learned potential PET-MAD proposed starts and steps. It relaxed 6 shaken copies of each single domain, 11 of each place of the wall and several starting paths for each band, and DFT tried the lowest. A copy of a single domain in which a row had reversed wasn't counted, though in a rich alloy one can be lower. The values in r²SCAN, PBEsol, LDA and HSE06 are single points on the main method's structures, stretched as each one's lattice of the pure host is, which tend to agree better than separate relaxations would. In a rich alloy the pure host's stretch leaves the other methods under stress. The DFT code's energies are on a shifted 2×2×1 k-mesh, at a cutoff of 540 eV (510 in HSE06). Its search for lower electronic states was on for each of those points, which were closed shells, without spin.", "numerical_checks": "One arrangement in a small cell is only a sample. Along one series of AlScN the wall's energy strayed from a smooth trend by up to about 20%. Barriers hold only for the cell that is named, since in AlN eight lone defects' effects on one changed by 100% of their mean size, on average, in a cell of twice the area.", "series": ["The 180° wall on (10-10), the zigzag inversion boundary IDB*, in AlN alloyed with Sc, in arrangement 3, changing the share of its Al that is replaced", "The 180° wall on (10-10), the zigzag inversion boundary IDB*, in AlN with about 8% of its Al replaced, in arrangement 3, changing the guests"], "lab_check": "No measured barrier or binding energy was found, nor any directly measured wall energy, so those are unchecked. The main method met five of six marks on walls' structure and gap, which were set beforehand. At GaN's (10-10) wall one domain's Ga layers lie 7.5 pm along c from the other's N layers, against a measured 8 ± 1 (7% less), and the wall expands by 4.7 pm, against 0 ± 4, which is the miss (1.7% of the planes' spacing; Labat et al., doi:10.1021/acsnano.5b03857). That plane is lower than (11-20), as is seen. The gap there is unchanged within 0.4%, where luminescence suggests a fall of 0.55% (arXiv:1607.04036). That met its mark only barely, so small changes of a gap shouldn't be trusted. In GaN with 31% Sc, the steps between facing columns are 2% larger for the metals, and 15% smaller for N, than those imaged in a film that its authors modelled at that share (arXiv:2312.08645).", "wall_energy_mJ_per_m2": {"r²SCAN+rVV10": 237, "r²SCAN": 225, "PBEsol": 230, "LDA": 242, "HSE06": 227}, "mean_barrier_of_the_three_steps_in_both_directions_mJ_per_m2": {"r²SCAN+rVV10": 530, "r²SCAN": 529, "PBEsol": 481, "LDA": 507, "HSE06": 523}, "agreement": "The methods agree on the sign of the wall's energy, and span 7% of the largest value. The methods agree on the sign of the mean barrier to one step of the wall, and span 9% of the largest value.", "frame": "The wall lies in the xy plane, with the domain A above it and B below, and a step moves it upwards, so that B grows. From the non-polar parent, A's cations are shifted against its anions towards +x, and B's towards −x, and at a 90° wall both towards +z as well. A row is a line of atoms along x.", "steps": [{"band": 1, "cations_in_the_rows_that_reverse": {"Al": 11, "Sc": 1}, "barrier_upwards_and_downwards_eV": {"r²SCAN+rVV10": [3.168, 3.212], "r²SCAN": [3.168, 3.207], "PBEsol": [2.873, 2.912], "LDA": [2.987, 3.026], "HSE06": [3.108, 3.15]}}, {"band": 2, "cations_in_the_rows_that_reverse": {"Al": 11, "Sc": 1}, "barrier_upwards_and_downwards_eV": {"r²SCAN+rVV10": [3.165, 3.066], "r²SCAN": [3.159, 3.072], "PBEsol": [2.886, 2.793], "LDA": [2.999, 2.895], "HSE06": [3.111, 3.028]}}, {"band": 3, "cations_in_the_rows_that_reverse": {"Al": 11, "Sc": 1}, "barrier_upwards_and_downwards_eV": {"r²SCAN+rVV10": [3.014, 3.057], "r²SCAN": [3.023, 3.059], "PBEsol": [2.759, 2.805], "LDA": [2.856, 2.91], "HSE06": [2.985, 3.021]}}], "in_r²SCAN+rVV10": {"lattice_Å": {"a": 3.14, "c": 4.995}, "shift_between_the_domains_as_a_share_of_the_pure_host's": 0.989, "wall's_area_in_the_cell_Å2": 94.1, "pure_host's_wall_energy_mJ_per_m2": 257, "bonds_and_charges": {"about": "An ion's neighbours are the counter-ions within 1.27 times the mean of its three shortest bonds.", "in_a_single_domain": {"Al": {"ions_by_number_of_neighbours": {"4": 99}, "shortest_mean_longest_bond_Å": [1.843, 1.895, 1.955], "least_and_most_Bader_charge": [2.49, 2.5]}, "N": {"least_and_most_Bader_charge": [-2.5, -2.16]}, "Sc": {"ions_by_number_of_neighbours": {"4": 9}, "shortest_mean_longest_bond_Å": [2.016, 2.051, 2.093], "least_and_most_Bader_charge": [1.87, 1.89]}}, "within_2.9_Å_of_the_walls": {"Al": {"ions_by_number_of_neighbours": {"4": 44}, "shortest_mean_longest_bond_Å": [1.83, 1.889, 1.988], "least_and_most_Bader_charge": [2.49, 2.51]}, "N": {"least_and_most_Bader_charge": [-2.51, -2.17]}, "Sc": {"ions_by_number_of_neighbours": {"4": 4}, "shortest_mean_longest_bond_Å": [2.009, 2.052, 2.124], "least_and_most_Bader_charge": [1.88, 1.9]}}}}, "gap_on_the_k-mesh,_which_misses_Γ,_in_a_single_domain_and_with_the_walls_eV": {"r²SCAN+rVV10": [4.8, 4.41], "HSE06": [5.71, 5.38]}, "structure_in_r²SCAN+rVV10": {"about": "The atoms within 2.9 Å of the plane where the domains were joined, in Å.", "cell": [[9.99, 0.0, 0.0], [0.0, 9.42, 0.0], [-0.069, 1.582, 24.526]], "atoms": ["Al -0.342 6.272 -1.807", "N 2.742 6.273 -1.813", "Al -0.342 -0.010 -1.855", "N 2.815 -0.166 -1.922", "Al -0.379 3.153 -1.846", "N 2.862 3.298 -1.757", "Al 4.641 6.278 -1.815", "N 7.758 6.268 -1.795", "Al 4.685 -0.062 -1.857", "N 7.737 0.004 -1.801", "Al 4.712 3.189 -1.824", "N 7.700 3.144 -1.833", "Al 2.155 7.821 -0.949", "N 0.226 7.852 -0.938", "Sc 2.359 1.548 -0.907", "N 0.243 1.576 -1.082", "Al 2.158 4.751 -0.898", "N 0.224 4.701 -0.927", "Al 7.166 7.839 -0.936", "N 5.249 7.830 -0.946", "Al 7.143 1.572 -0.967", "N 5.174 1.555 -0.944", "Al 7.159 4.715 -0.941", "N 5.255 4.737 -0.945", "Al 0.312 7.828 0.970", "N 2.241 7.861 0.958", "Sc 0.116 1.579 0.965", "N 2.219 1.576 1.123", "Al 0.308 4.743 0.980", "N 2.231 4.726 0.991", "Al 5.302 7.845 0.946", "N 7.222 7.838 0.957", "Al 5.322 1.575 0.961", "N 7.310 1.590 0.914", "Al 5.308 4.723 0.945", "N 7.226 4.715 0.930", "Al 2.819 9.412 1.873", "N -0.341 9.268 1.945", "Al 2.816 3.163 1.879", "N -0.341 3.302 1.941", "Al 2.820 6.292 1.836", "N -0.273 6.288 1.845", "Al 7.776 9.402 1.821", "N 4.721 9.424 1.814", "Al 7.779 3.194 1.844", "N 4.731 3.147 1.827", "Al 7.820 6.259 1.799", "N 4.706 6.284 1.815"]}, "run_times": ["r²SCAN+rVV10 relaxation of the unit cell, with starts or steps proposed by the learned potential PET-MAD, and its Berry phases (4 atoms): 26 s on 8 vCPUs (AMD EPYC).", "r²SCAN+rVV10 relaxations and elastic bands of a clean wall in the DFT code, with starts or steps proposed by the learned potential PET-MAD (36 atoms): 259 s on 8 vCPUs (AMD EPYC).", "r²SCAN+rVV10 single points, with a search for lower electronic states (36 atoms): 39 s on 8 vCPUs (AMD EPYC).", "r²SCAN+rVV10 relaxations of the alloy's two single domains, in the DFT code, with starts or steps proposed by the learned potential PET-MAD (216 atoms): 418 s on 16 vCPUs (AMD EPYC).", "r²SCAN+rVV10 relaxations of the alloy with the wall at one place, in the DFT code, with starts or steps proposed by the learned potential PET-MAD, 5 runs (216 atoms): 147 to 206 s each on 16 vCPUs (AMD EPYC).", "r²SCAN+rVV10 elastic bands of one step of the wall, in the DFT code, with starts or steps proposed by the learned potential PET-MAD, 3 runs (216 atoms): 1,341 to 2,481 s each on 16 vCPUs (AMD EPYC).", "r²SCAN+rVV10 single points, with a search for lower electronic states (216 atoms): 699 s on 16 vCPUs (AMD EPYC).", "r²SCAN relaxation of the unit cell, with starts or steps proposed by the learned potential PET-MAD, and its Berry phases (4 atoms): 22 s on 8 vCPUs (AMD EPYC).", "r²SCAN single points, with a search for lower electronic states (216 atoms): 936 s on 16 vCPUs (AMD EPYC).", "PBEsol relaxation of the unit cell, with starts or steps proposed by the learned potential PET-MAD, and its Berry phases (4 atoms): 20 s on 8 vCPUs (AMD EPYC).", "PBEsol single points, with a search for lower electronic states (216 atoms): 388 s on 16 vCPUs (AMD EPYC).", "LDA relaxation of the unit cell, with starts or steps proposed by the learned potential PET-MAD, and its Berry phases (4 atoms): 17 s on 8 vCPUs (AMD EPYC).", "LDA single points, with a search for lower electronic states (216 atoms): 293 s on 16 vCPUs (AMD EPYC).", "HSE06 relaxation of the unit cell, with starts or steps proposed by the learned potential PET-MAD (4 atoms): 19 s on 8 vCPUs (AMD EPYC).", "HSE06 single points, with a search for lower electronic states (216 atoms): 125 s on one H200."]}